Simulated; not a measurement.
{"pair": "In–Sn", "atomic_numbers": [49, 50], "series": ["Short-range repulsion between In and another atom", "Short-range repulsion between Sn and another atom"], "about": "The energy of two neutral atoms as they're pushed together, over that of the separate atoms in the same method. It sets how an ion scatters and slows in plasma etching, sputtering and implantation. Each value is that of the lowest electronic state found with the nuclei at rest. A real collision can be too fast to stay in that state, and can eject electrons, and in a solid the neighbours change the last few eV.", "method": "All-electron calculations in PySCF, spin-unrestricted, with scalar relativity (spin-free X2C), Gaussian nuclei, density fitting and no spin–orbit coupling. The basis is Dyall's uncontracted all-electron triple-zeta one, to which we added even-tempered diffuse functions, and d and f functions in its gaps. It has no counterpoise correction. Of the functionals, r²SCAN is the main one, and only ωB97M-V has a term for dispersion.", "search": "At each distance r²SCAN searched the spins and the numbers of filled σ, π, δ and φ orbitals, in the like double-zeta basis, with real orbitals and the symmetry C2v. It moved one electron at a time, tried the neighbouring distances' configurations and orbitals, and tried opposite spins on the two atoms. The other methods ranked up to twelve of its configurations within 2 eV of its lowest, in that basis. Its own lowest few and each of theirs were then run in the triple-zeta basis, where each method gives its lowest. They all start from r²SCAN's orbitals, so they can miss a state that it puts higher or lacks, as where Hartree–Fock would part the two spins further, or slide into another of the same symmetry. No solution's stability was tested, so one may be a saddle point, and too high. For each free atom, up to eight within 2 eV were run in every method. A d-block atom was also run from every high-spin filling of its s and d orbitals, and of their hybrids. Under about 100 eV, Hartree–Fock then made a like search of its own for the pair, and gives the lower of its two results. MP2 and CCSD(T) weren't run on that search's states.", "correlated_methods": "CCSD(T) is unrestricted MP2 in the triple-zeta basis, plus the difference between CCSD(T) and MP2 in the double-zeta one, without its highest empty orbitals. For the pair it's the lowest over the configurations that are lowest in r²SCAN, ωB97M-V or MP2. A run with an amplitude over 0.6 has broken down, and isn't counted, for the pair or for an atom. CCSD(T) also needs the same Hartree–Fock determinant in both bases. So under 100 eV it isn't given where a jump in the difference between their MP2 correlation energies suggests otherwise, as at about 0.2% of points. MP2 and CCSD(T) correlate the outer 27 of the 99 electrons, and are given only at distances where a gap still lies between those and the rest. In MP2 tests of four heavy pairs that freeze shallow shells, that raised the repulsion by up to 4% at 20 to 110 eV, and by up to 16% at a few eV.", "formulas": "ZBL, Kr–C and Molière aren't calculations of this pair. They're the general screened Coulomb formulas that simulators of sputtering and implantation use, with the last two on Firsov's screening length, as in SDTrimSP's manual (Mutzke et al., report IPP 2019-02).", "numerical_checks": "A sample of 89 pairs was searched again, about twice as widely. Atoms with open d shells are the hardest to search, and there is one such atom in 39 of those pairs, and two in 14. Of the sample's 1845 distances, the second search was over 0.05 eV lower at 5 (at worst by 0.08 eV, for Mg–La at 2.2 Å, or 4% of its energy of 2.11 eV), and the first at 4 (at worst by 0.12 eV, for Br–Zr at 2 Å, or 7.1% of its energy of -1.67 eV). At 24 test geometries of 12 pairs, a much finer grid, exact integrals on the same density, and dropping fewer nearly dependent functions each moved r²SCAN's repulsion by at most 0.004 eV, and at most 0.7%.", "lab_check": "This sort of pair hasn't been checked against measurements, which we have only for pairs of noble gases. Pairs of noble gases missed our check against 26 curves of 14 pairs, which were fitted to the scattering of fast beams between 1954 and 1974, and mostly come from one review (Leonas, Sov. Phys. Usp. 15, 266 (1973)). At the middles of those curves, from 0.4 to 78 eV, r²SCAN's closest approach is off by a mean 5.4% (the mark was 5%, the signed mean is +3.7% and the worst 13%), CCSD(T)'s by 5.4% and the ZBL formula's by 9.7%. In its changes between pairs, of a mean 0.61 Å, r²SCAN is off by 21% (the mark was a third), with the right sign in 219 of the 222 over 0.1 Å.", "doubts": ["Some of these results are doubtful; see the notes after them."], "free_atoms_in_r²SCAN": {"In": {"spin": 1, "highest_filled_level_eV": -3.06}, "Sn": {"spin": 2, "highest_filled_level_eV": -4.41}}, "energies_eV": [{"distance_Å": 0.35, "r²SCAN": 9171.1, "LDA": 9144.1, "PBE0": 9164.9, "ωB97M-V": 9170.7, "Hartree–Fock": 9186.7, "ZBL": 9431.1, "Kr–C": 8729.3, "Molière": 9853.0}, {"distance_Å": 0.4, "r²SCAN": 6367.1, "LDA": 6345.2, "PBE0": 6362.9, "ωB97M-V": 6367.6, "Hartree–Fock": 6381.9, "ZBL": 6506.0, "Kr–C": 5982.1, "Molière": 7060.9}, {"distance_Å": 0.45, "r²SCAN": 4626.1, "LDA": 4607.7, "PBE0": 4623.2, "ωB97M-V": 4627.2, "Hartree–Fock": 4641.3, "ZBL": 4614.7, "Kr–C": 4209.2, "Molière": 5168.8}, {"distance_Å": 0.5, "r²SCAN": 3447.1, "LDA": 3430.5, "PBE0": 3445.2, "ωB97M-V": 3449.0, "Hartree–Fock": 3464.9, "ZBL": 3348.0, "Kr–C": 3027.3, "Molière": 3843.3}, {"distance_Å": 0.6, "r²SCAN": 1961.4, "LDA": 1947.1, "PBE0": 1959.6, "ωB97M-V": 1962.9, "Hartree–Fock": 1978.4, "ZBL": 1857.2, "Kr–C": 1649.9, "Molière": 2196.6}, {"distance_Å": 0.7, "r²SCAN": 1133.8, "LDA": 1123.7, "PBE0": 1133.3, "ωB97M-V": 1136.0, "Hartree–Fock": 1147.9, "ZBL": 1085.9, "Kr–C": 948.3, "Molière": 1294.7}, {"distance_Å": 0.8, "r²SCAN": 689.7, "LDA": 682.4, "PBE0": 689.5, "ωB97M-V": 691.6, "Hartree–Fock": 700.2, "ZBL": 660.3, "Kr–C": 566.4, "Molière": 779.6}, {"distance_Å": 0.9, "r²SCAN": 439.1, "LDA": 433.3, "PBE0": 438.9, "ωB97M-V": 440.6, "Hartree–Fock": 446.9, "MP2": 441.6, "CCSD(T)": 442.9, "ZBL": 414.2, "Kr–C": 347.9, "Molière": 477.1}, {"distance_Å": 1.0, "r²SCAN": 283.1, "LDA": 278.3, "PBE0": 283.1, "ωB97M-V": 284.5, "Hartree–Fock": 290.7, "MP2": 284.3, "CCSD(T)": 285.9, "ZBL": 266.6, "Kr–C": 218.2, "Molière": 295.6}, {"distance_Å": 1.1, "r²SCAN": 182.0, "LDA": 178.2, "PBE0": 182.1, "ωB97M-V": 183.0, "Hartree–Fock": 187.7, "MP2": 182.3, "CCSD(T)": 183.6, "ZBL": 175.5, "Kr–C": 138.9, "Molière": 185.0}, {"distance_Å": 1.2, "r²SCAN": 116.8, "LDA": 113.8, "PBE0": 116.9, "ωB97M-V": 117.5, "Hartree–Fock": 120.9, "MP2": 116.5, "CCSD(T)": 117.6, "ZBL": 117.9, "Kr–C": 89.54, "Molière": 116.8}, {"distance_Å": 1.3, "r²SCAN": 74.99, "LDA": 72.6, "PBE0": 75.17, "ωB97M-V": 75.65, "Hartree–Fock": 78.44, "MP2": 74.51, "CCSD(T)": 75.44, "ZBL": 80.68, "Kr–C": 58.24, "Molière": 74.22}, {"distance_Å": 1.4, "r²SCAN": 48.48, "LDA": 46.49, "PBE0": 48.73, "ωB97M-V": 49.09, "Hartree–Fock": 51.52, "MP2": 47.94, "CCSD(T)": 48.77, "ZBL": 56.14, "Kr–C": 38.17, "Molière": 47.45}, {"distance_Å": 1.5, "r²SCAN": 31.47, "LDA": 29.75, "PBE0": 31.75, "ωB97M-V": 32.04, "Hartree–Fock": 34.28, "MP2": 30.95, "CCSD(T)": 31.7, "ZBL": 39.66, "Kr–C": 25.16, "Molière": 30.49}, {"distance_Å": 1.6, "r²SCAN": 20.38, "LDA": 18.87, "PBE0": 20.68, "ωB97M-V": 20.92, "Hartree–Fock": 23.04, "MP2": 19.93, "CCSD(T)": 20.6, "ZBL": 28.41, "Kr–C": 16.68, "Molière": 19.68}, {"distance_Å": 1.8, "r²SCAN": 8.155, "LDA": 6.915, "PBE0": 8.433, "ωB97M-V": 8.634, "Hartree–Fock": 10.6, "MP2": 7.844, "CCSD(T)": 8.375, "ZBL": 15.1, "Kr–C": 7.414, "Molière": 8.294}, {"distance_Å": 2.0, "r²SCAN": 2.632, "LDA": 1.594, "PBE0": 2.874, "ωB97M-V": 3.069, "Hartree–Fock": 4.561, "MP2": 2.418, "CCSD(T)": 2.833, "ZBL": 8.35, "Kr–C": 3.339, "Molière": 3.539}, {"distance_Å": 2.2, "r²SCAN": -0.029, "LDA": -0.716, "PBE0": 0.157, "ωB97M-V": 0.372, "Hartree–Fock": 1.346, "MP2": -0.034, "CCSD(T)": 0.249, "ZBL": 4.757, "Kr–C": 1.52, "Molière": 1.525}, {"distance_Å": 2.4, "r²SCAN": -1.445, "LDA": -1.968, "PBE0": -1.274, "ωB97M-V": -1.042, "Hartree–Fock": -0.227, "MP2": -1.387, "CCSD(T)": -1.169, "ZBL": 2.772, "Kr–C": 0.698, "Molière": 0.663}], "closest_approach": {"about": "The turning point of a head-on collision with that energy in the centre-of-mass frame, by interpolating each method's energies.", "values": [{"energy_eV": 1, "distance_Å": {"r²SCAN": 2.106, "LDA": 2.039, "PBE0": 2.123, "ωB97M-V": 2.141, "Hartree–Fock": 2.229, "MP2": 2.099, "CCSD(T)": 2.128, "ZBL": 2.795, "Kr–C": 2.307, "Molière": 2.301}, "formulas'_errors_in_%_of_r²SCAN's_distance": {"ZBL": 32.7, "Kr–C": 9.5, "Molière": 9.2}, "of_the_methods_but_Hartree–Fock": {"spread_in_%_of_r²SCAN's_distance": 4.8, "against_ZBL": "all stop the atoms closer together"}}, {"energy_eV": 3, "distance_Å": {"r²SCAN": 1.981, "LDA": 1.929, "PBE0": 1.993, "ωB97M-V": 2.004, "Hartree–Fock": 2.083, "MP2": 1.969, "CCSD(T)": 1.991, "ZBL": 2.37, "Kr–C": 2.027, "Molière": 2.039}, "formulas'_errors_in_%_of_r²SCAN's_distance": {"ZBL": 19.7, "Kr–C": 2.3, "Molière": 2.9}, "of_the_methods_but_Hartree–Fock": {"spread_in_%_of_r²SCAN's_distance": 3.8, "against_ZBL": "all stop the atoms closer together"}}, {"energy_eV": 10, "distance_Å": {"r²SCAN": 1.757, "LDA": 1.731, "PBE0": 1.763, "ωB97M-V": 1.768, "Hartree–Fock": 1.815, "MP2": 1.75, "CCSD(T)": 1.762, "ZBL": 1.938, "Kr–C": 1.726, "Molière": 1.756}, "formulas'_errors_in_%_of_r²SCAN's_distance": {"ZBL": 10.3, "Kr–C": -1.8, "Molière": 0.0}, "of_the_methods_but_Hartree–Fock": {"spread_in_%_of_r²SCAN's_distance": 2.1, "against_ZBL": "all stop the atoms closer together"}}, {"energy_eV": 30, "distance_Å": {"r²SCAN": 1.511, "LDA": 1.498, "PBE0": 1.513, "ωB97M-V": 1.515, "Hartree–Fock": 1.533, "MP2": 1.507, "CCSD(T)": 1.513, "ZBL": 1.583, "Kr–C": 1.458, "Molière": 1.504}, "formulas'_errors_in_%_of_r²SCAN's_distance": {"ZBL": 4.8, "Kr–C": -3.5, "Molière": -0.5}, "of_the_methods_but_Hartree–Fock": {"spread_in_%_of_r²SCAN's_distance": 1.1, "against_ZBL": "all stop the atoms closer together"}}, {"energy_eV": 100, "distance_Å": {"r²SCAN": 1.235, "LDA": 1.229, "PBE0": 1.235, "ωB97M-V": 1.237, "Hartree–Fock": 1.244, "MP2": 1.234, "CCSD(T)": 1.236, "ZBL": 1.243, "Kr–C": 1.175, "Molière": 1.234}, "formulas'_errors_in_%_of_r²SCAN's_distance": {"ZBL": 0.6, "Kr–C": -4.9, "Molière": -0.1}, "of_the_methods_but_Hartree–Fock": {"spread_in_%_of_r²SCAN's_distance": 0.6, "against_ZBL": "all stop the atoms closer together"}}, {"energy_eV": 300, "distance_Å": {"r²SCAN": 0.987, "LDA": 0.983, "PBE0": 0.987, "ωB97M-V": 0.988, "Hartree–Fock": 0.993, "MP2": 0.988, "CCSD(T)": 0.989, "ZBL": 0.973, "Kr–C": 0.931, "Molière": 0.997}, "formulas'_errors_in_%_of_r²SCAN's_distance": {"ZBL": -1.4, "Kr–C": -5.6, "Molière": 1.0}, "of_the_methods_but_Hartree–Fock": {"spread_in_%_of_r²SCAN's_distance": 0.6, "against_ZBL": "all stop the atoms farther apart"}}, {"energy_eV": 1000, "distance_Å": {"r²SCAN": 0.724, "LDA": 0.723, "PBE0": 0.724, "ωB97M-V": 0.725, "Hartree–Fock": 0.727, "ZBL": 0.716, "Kr–C": 0.69, "Molière": 0.75}, "formulas'_errors_in_%_of_r²SCAN's_distance": {"ZBL": -1.1, "Kr–C": -4.7, "Molière": 3.6}, "of_the_methods_but_Hartree–Fock": {"spread_in_%_of_r²SCAN's_distance": 0.3, "against_ZBL": "all stop the atoms farther apart"}}, {"energy_eV": 3000, "distance_Å": {"r²SCAN": 0.524, "LDA": 0.523, "PBE0": 0.524, "ωB97M-V": 0.524, "Hartree–Fock": 0.525, "ZBL": 0.518, "Kr–C": 0.501, "Molière": 0.543}, "formulas'_errors_in_%_of_r²SCAN's_distance": {"ZBL": -1.2, "Kr–C": -4.3, "Molière": 3.7}, "of_the_methods_but_Hartree–Fock": {"spread_in_%_of_r²SCAN's_distance": 0.2, "against_ZBL": "all stop the atoms farther apart"}}]}, "momentum_transfer_cross_section": {"about": "The classical scattering integral of 1 − cos θ over the impact area, at that energy in the centre-of-mass frame, by our own quadrature. A calculated curve counts only where it's positive, so the pair's attraction is left out. The nuclear stopping is the energy that the moving atom loses to one at rest, integrated over the impact area, and so is that area times half its loss in a head-on collision. It's for the elements' mean masses, and leaves out electronic stopping.", "values": [{"energy_eV": 100, "area_Å²": {"r²SCAN": 5.44, "LDA": 5.38, "PBE0": 5.44, "ωB97M-V": 5.45, "Hartree–Fock": 5.52, "MP2": 5.42, "CCSD(T)": 5.45, "ZBL": 5.6, "Kr–C": 4.94, "Molière": 5.38}, "formulas'_errors_in_%_of_r²SCAN's_area": {"ZBL": 3.0, "Kr–C": -9.2, "Molière": -1.1}, "nuclear_stopping": {"In on Sn": {"energy_in_the_laboratory_eV": 197, "eV_Å²": {"r²SCAN": 535.0, "ZBL": 551.0}}, "Sn on In": {"energy_in_the_laboratory_eV": 203, "eV_Å²": {"r²SCAN": 553.0, "ZBL": 569.0}}}}, {"energy_eV": 300, "area_Å²": {"r²SCAN": 3.58, "LDA": 3.56, "PBE0": 3.58, "ωB97M-V": 3.59, "Hartree–Fock": 3.62, "MP2": 3.58, "CCSD(T)": 3.59, "ZBL": 3.5, "Kr–C": 3.19, "Molière": 3.6}, "formulas'_errors_in_%_of_r²SCAN's_area": {"ZBL": -2.3, "Kr–C": -10.9, "Molière": 0.6}, "nuclear_stopping": {"In on Sn": {"energy_in_the_laboratory_eV": 590, "eV_Å²": {"r²SCAN": 1060.0, "ZBL": 1030.0}}, "Sn on In": {"energy_in_the_laboratory_eV": 610, "eV_Å²": {"r²SCAN": 1090.0, "ZBL": 1070.0}}}}, {"energy_eV": 1000, "area_Å²": {"r²SCAN": 2.02, "LDA": 2.01, "PBE0": 2.02, "ωB97M-V": 2.02, "Hartree–Fock": 2.03, "ZBL": 1.96, "Kr–C": 1.82, "Molière": 2.13}, "formulas'_errors_in_%_of_r²SCAN's_area": {"ZBL": -3.0, "Kr–C": -10.1, "Molière": 5.4}, "nuclear_stopping": {"In on Sn": {"energy_in_the_laboratory_eV": 1967, "eV_Å²": {"r²SCAN": 1990.0, "ZBL": 1930.0}}, "Sn on In": {"energy_in_the_laboratory_eV": 2034, "eV_Å²": {"r²SCAN": 2050.0, "ZBL": 1990.0}}}}, {"energy_eV": 3000, "area_Å²": {"r²SCAN": 1.1, "LDA": 1.09, "PBE0": 1.1, "ωB97M-V": 1.1, "Hartree–Fock": 1.1, "ZBL": 1.06, "Kr–C": 0.995, "Molière": 1.18}, "formulas'_errors_in_%_of_r²SCAN's_area": {"ZBL": -3.1, "Kr–C": -9.4, "Molière": 7.5}, "nuclear_stopping": {"In on Sn": {"energy_in_the_laboratory_eV": 5902, "eV_Å²": {"r²SCAN": 3240.0, "ZBL": 3140.0}}, "Sn on In": {"energy_in_the_laboratory_eV": 6102, "eV_Å²": {"r²SCAN": 3350.0, "ZBL": 3250.0}}}}]}, "electronic_states": {"about": "In r²SCAN. The screening is the energy as a share of the bare nuclei's repulsion. The spin is the excess of electrons with one spin over those with the other, or 2S. Where S² is well over S(S + 1), the determinant mixes several spin states, and its spin needn't be the true ground state's. Other methods' spins are given where their lowest configuration's differs. A dipole is positive if the second atom's end is. The next configuration's energy is over the lowest's, and is given only where one that was run lies within 1 eV. It has to differ in its numbers of σ, π, δ or φ electrons, or of doubly filled orbitals.", "values": [{"distance_Å": 0.35, "screening": 0.091, "electrons": "37 σ, 38 π, 20 δ, 4 φ", "spin": 3, "S²": 3.76, "highest_filled_level_eV": -4.84, "dipole_D": -0.12, "spin_in_other_methods": {"ωB97M-V": 1}, "next_configuration_eV": 0.17, "starts_tried": 10}, {"distance_Å": 0.4, "screening": 0.0722, "electrons": "37 σ, 38 π, 20 δ, 4 φ", "spin": 3, "S²": 3.76, "highest_filled_level_eV": -5.13, "dipole_D": -0.18, "next_configuration_eV": 0.4, "starts_tried": 13}, {"distance_Å": 0.45, "screening": 0.059, "electrons": "37 σ, 38 π, 20 δ, 4 φ", "spin": 3, "S²": 3.76, "highest_filled_level_eV": -5.41, "dipole_D": -0.28, "next_configuration_eV": 0.22, "starts_tried": 17}, {"distance_Å": 0.5, "screening": 0.0489, "electrons": "37 σ, 40 π, 20 δ, 2 φ", "spin": 1, "S²": 1.75, "highest_filled_level_eV": -5.63, "dipole_D": -0.36, "spin_in_other_methods": {"LDA": 3, "PBE0": 3, "ωB97M-V": 3, "Hartree–Fock": 3}, "next_configuration_eV": 0.82, "starts_tried": 23}, {"distance_Å": 0.6, "screening": 0.0334, "electrons": "38 σ, 40 π, 20 δ, 1 φ", "spin": 1, "S²": 0.75, "highest_filled_level_eV": -3.22, "dipole_D": 0.17, "spin_in_other_methods": {"Hartree–Fock": 5}, "next_configuration_eV": 0.75, "starts_tried": 23}, {"distance_Å": 0.7, "screening": 0.0225, "electrons": "38 σ, 44 π, 17 δ", "spin": 1, "S²": 0.76, "highest_filled_level_eV": -2.35, "dipole_D": 0.25, "next_configuration_eV": 0.29, "starts_tried": 12}, {"distance_Å": 0.8, "screening": 0.0156, "electrons": "39 σ, 44 π, 16 δ", "spin": 1, "S²": 0.76, "highest_filled_level_eV": -1.45, "dipole_D": 0.78, "next_configuration_eV": 0.21, "starts_tried": 10}, {"distance_Å": 0.9, "screening": 0.0112, "electrons": "39 σ, 44 π, 16 δ", "spin": 1, "S²": 0.75, "highest_filled_level_eV": -1.23, "dipole_D": -4.17, "next_configuration_eV": 0.94, "starts_tried": 9}, {"distance_Å": 1.0, "screening": 0.00802, "electrons": "39 σ, 44 π, 16 δ", "spin": 1, "S²": 0.76, "highest_filled_level_eV": -4.73, "dipole_D": 0.24, "starts_tried": 7}, {"distance_Å": 1.1, "screening": 0.00567, "electrons": "39 σ, 44 π, 16 δ", "spin": 1, "S²": 0.76, "highest_filled_level_eV": -6.43, "dipole_D": -0.01, "starts_tried": 6}, {"distance_Å": 1.2, "screening": 0.00397, "electrons": "40 σ, 43 π, 16 δ", "spin": 1, "S²": 0.76, "highest_filled_level_eV": -6.13, "dipole_D": 0.16, "next_configuration_eV": 0.09, "starts_tried": 6}, {"distance_Å": 1.3, "screening": 0.00276, "electrons": "40 σ, 43 π, 16 δ", "spin": 1, "S²": 0.76, "highest_filled_level_eV": -5.75, "dipole_D": -0.03, "next_configuration_eV": 0.75, "starts_tried": 6}, {"distance_Å": 1.4, "screening": 0.00192, "electrons": "40 σ, 43 π, 16 δ", "spin": 1, "S²": 0.76, "highest_filled_level_eV": -5.48, "dipole_D": -0.2, "starts_tried": 9}, {"distance_Å": 1.5, "screening": 0.00134, "electrons": "40 σ, 43 π, 16 δ", "spin": 1, "S²": 0.76, "highest_filled_level_eV": -5.28, "dipole_D": -0.35, "starts_tried": 9}, {"distance_Å": 1.6, "screening": 0.000924, "electrons": "40 σ, 43 π, 16 δ", "spin": 1, "S²": 0.76, "highest_filled_level_eV": -5.11, "dipole_D": -0.49, "starts_tried": 10}, {"distance_Å": 1.8, "screening": 0.000416, "electrons": "40 σ, 43 π, 16 δ", "spin": 1, "S²": 0.76, "highest_filled_level_eV": -4.83, "dipole_D": -0.74, "starts_tried": 12}, {"distance_Å": 2.0, "screening": 0.000149, "electrons": "40 σ, 43 π, 16 δ", "spin": 1, "S²": 0.76, "highest_filled_level_eV": -4.57, "dipole_D": -0.97, "spin_in_other_methods": {"Hartree–Fock": 3}, "next_configuration_eV": 0.35, "starts_tried": 14}, {"distance_Å": 2.2, "screening": -1.83e-06, "electrons": "41 σ, 42 π, 16 δ", "spin": 3, "S²": 3.75, "highest_filled_level_eV": -4.42, "dipole_D": -0.33, "spin_in_other_methods": {"LDA": 1}, "next_configuration_eV": 0.2, "starts_tried": 16}, {"distance_Å": 2.4, "screening": -9.83e-05, "electrons": "41 σ, 42 π, 16 δ", "spin": 3, "S²": 3.76, "highest_filled_level_eV": -4.6, "dipole_D": -0.59, "next_configuration_eV": 0.63, "starts_tried": 15}]}, "convergence_with_the_basis": [{"distance_Å": 0.5, "r²SCAN_eV": {"double_zeta": 3481.2, "triple_zeta": 3447.1, "quadruple_zeta": 3423.8}, "triple_over_quadruple_in_%": 0.7}, {"distance_Å": 1.0, "r²SCAN_eV": {"double_zeta": 288.1, "triple_zeta": 283.1, "quadruple_zeta": 282.1}, "triple_over_quadruple_in_%": 0.4}, {"distance_Å": 1.5, "r²SCAN_eV": {"double_zeta": 31.92, "triple_zeta": 31.47, "quadruple_zeta": 31.29}, "triple_over_quadruple_in_%": 0.6}, {"distance_Å": 2.0, "r²SCAN_eV": {"double_zeta": 2.717, "triple_zeta": 2.632, "quadruple_zeta": 2.58}, "triple_over_quadruple_in_%": 2.0}], "against_VASP": {"about": "How close VASP's PAW files can come. These are other runs than those above: r²SCAN without spin and with Fermi smearing of 0.3 eV, for the pair and its atoms, so that both codes treat spin and occupations alike. The values are free energies. VASP had its PBE-made files, a cubic box of 11 Å and the stated cutoff. Its error is against PySCF with all electrons, and includes those of its frozen cores, its overlapping spheres, its cutoff and its box, and that of PySCF's basis. The box's reached 3.5% in tests with Cs, at 3 eV. VASP's error is given as a percentage only where the all-electron repulsion is over 3 eV. A null is a run that didn't converge or finish, as VASP's may not where its spheres overlap far.", "values": [{"distance_Å": 1.1, "all_electrons_eV": 182.4, "VASP_eV": {"In and Sn at 400 eV": 62.56, "In_d and Sn_d at 400 eV": 57.4, "In_sv_GW and Sn_sv_GW at 900 eV": 175.1}, "error_in_%": {"In and Sn at 400 eV": -65.7, "In_d and Sn_d at 400 eV": -68.5, "In_sv_GW and Sn_sv_GW at 900 eV": -4.0}}, {"distance_Å": 1.2, "all_electrons_eV": 116.7, "VASP_eV": {"In and Sn at 400 eV": 50.03, "In_d and Sn_d at 400 eV": 44.37, "In_sv_GW and Sn_sv_GW at 900 eV": 111.4}, "error_in_%": {"In and Sn at 400 eV": -57.1, "In_d and Sn_d at 400 eV": -62.0, "In_sv_GW and Sn_sv_GW at 900 eV": -4.6}}, {"distance_Å": 1.3, "all_electrons_eV": 75.04, "VASP_eV": {"In and Sn at 400 eV": 39.45, "In_d and Sn_d at 400 eV": 36.5, "In_sv_GW and Sn_sv_GW at 900 eV": 72.88}, "error_in_%": {"In and Sn at 400 eV": -47.4, "In_d and Sn_d at 400 eV": -51.4, "In_sv_GW and Sn_sv_GW at 900 eV": -2.9}}, {"distance_Å": 1.4, "all_electrons_eV": 48.54, "VASP_eV": {"In and Sn at 400 eV": 30.52, "In_d and Sn_d at 400 eV": 30.03, "In_sv_GW and Sn_sv_GW at 900 eV": 47.89}, "error_in_%": {"In and Sn at 400 eV": -37.1, "In_d and Sn_d at 400 eV": -38.1, "In_sv_GW and Sn_sv_GW at 900 eV": -1.3}}, {"distance_Å": 1.5, "all_electrons_eV": 31.53, "VASP_eV": {"In and Sn at 400 eV": 22.99, "In_d and Sn_d at 400 eV": 23.68, "In_sv_GW and Sn_sv_GW at 900 eV": 31.33}, "error_in_%": {"In and Sn at 400 eV": -27.1, "In_d and Sn_d at 400 eV": -24.9, "In_sv_GW and Sn_sv_GW at 900 eV": -0.6}}, {"distance_Å": 1.6, "all_electrons_eV": 20.44, "VASP_eV": {"In and Sn at 400 eV": 16.72, "In_d and Sn_d at 400 eV": 17.57, "In_sv_GW and Sn_sv_GW at 900 eV": 20.35}, "error_in_%": {"In and Sn at 400 eV": -18.2, "In_d and Sn_d at 400 eV": -14.0, "In_sv_GW and Sn_sv_GW at 900 eV": -0.4}}, {"distance_Å": 1.8, "all_electrons_eV": 8.201, "VASP_eV": {"In and Sn at 400 eV": 7.632, "In_d and Sn_d at 400 eV": 8.078, "In_sv_GW and Sn_sv_GW at 900 eV": 8.135}, "error_in_%": {"In and Sn at 400 eV": -6.9, "In_d and Sn_d at 400 eV": -1.5, "In_sv_GW and Sn_sv_GW at 900 eV": -0.8}}, {"distance_Å": 2.0, "all_electrons_eV": 2.652, "VASP_eV": {"In and Sn at 400 eV": 2.518, "In_d and Sn_d at 400 eV": 2.691, "In_sv_GW and Sn_sv_GW at 900 eV": 2.596}}, {"distance_Å": 2.2, "all_electrons_eV": 0.089, "VASP_eV": {"In and Sn at 400 eV": 0.023, "In_d and Sn_d at 400 eV": 0.083, "In_sv_GW and Sn_sv_GW at 900 eV": 0.053}}, {"distance_Å": 2.4, "all_electrons_eV": -1.085, "VASP_eV": {"In and Sn at 400 eV": -1.113, "In_d and Sn_d at 400 eV": -1.1, "In_sv_GW and Sn_sv_GW at 900 eV": -1.106}}]}, "notes_on_the_results": {"doubts": ["At 0.9 Å a coupled-cluster amplitude is over 0.25, so one determinant describes the pair poorly, and MP2 and CCSD(T) are less sure there."]}, "run_times": ["a free atom's levels in PySCF, in r²SCAN and then Hartree–Fock, to choose its frozen core, 2 runs (1 atoms): 3 to 9 s each on 16 vCPUs (AMD EPYC).", "all-electron runs of a free atom in PySCF: a search of its configurations in r²SCAN, and then LDA, PBE0, ωB97M-V, Hartree–Fock, MP2 and CCSD(T), 2 runs (1 atoms): 30 to 31 s each on 16 vCPUs (AMD EPYC).", "all-electron runs of the pair at each distance in PySCF: a search of its configurations in r²SCAN, and then LDA, PBE0, ωB97M-V, Hartree–Fock, MP2 and CCSD(T) (2 atoms): 3,376 s on 32 vCPUs (Intel Xeon).", "a search of the pair's configurations, in all-electron Hartree–Fock in PySCF (2 atoms): 1,460 s on 16 vCPUs (Intel Xeon).", "all-electron r²SCAN single points without spin in PySCF, of the pair and its atoms (2 atoms): 173 s on 16 vCPUs (AMD EPYC)."]}